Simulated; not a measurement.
{"formula": "Ag2MoO2F4", "space_group": "C2/m", "property": "band gap under pressure", "method": {"name": "r²SCAN+rVV10, from cells of slightly less and more volume with the shape and atoms relaxed, at 0 K", "program": "dft", "known_error": "In our tests of r²SCAN on nine mostly stiff crystals without moments, the gap's dE/d ln V was on average 1.0 eV from the measured one and its dE/dP 7 meV per GPa, though a soft crystal's error per GPa can be many times that."}, "notes": ["Its molecules, chains or layers are only weakly bound to one another, so the modulus, and any slope per GPa, is rough.", "The remaining notes are on the crystal's structure and ground state.", "r²SCAN+rVV10 puts Cu's and Ag's filled d levels too high, so such a compound's gap is typically 1 to 2 eV too narrow, and can close."], "caution": "Some of these results are doubtful; see the notes after them.", "values": {"gap_slope_with_pressure_meV_per_GPa": -41.3, "gap_slope_with_log_volume_eV": 1.83, "least_direct_gap_slope_with_log_volume_eV": 1.25, "hydrostatic_bulk_modulus_GPa": 44.4}, "structure": {"cell": {"a": 9.62, "b": 5.36, "c": 4.677, "beta": 101.08}, "sites": [["Ag", "4i", 0.3378, 0, 0.6474], ["Mo", "2a", 0, 0, 0], ["O", "4i", 0.1454, 0, 0.304], ["F", "8j", 0.0916, 0.2573, 0.8193]], "relaxed_in": "r²SCAN+rVV10", "starting_structure": "a calculated one from the Alexandria database"}, "ground_state": {"method": "r²SCAN+rVV10", "program": "dft", "energy_above_hull_meV_per_atom": 109, "band_gap_eV": 1.06, "magnetic_order": "none"}, "notes_on_the_results": {"notes": ["With 2% less and more volume (steps of 0.02 in ln V), and the shape and atoms relaxed, the pressure changes by +0.99 and −0.79 GPa, which is a bulk modulus of 44.4 GPa. Each 1% of volume changes a by 0.55%, b by 0.23% and c by 0.33%, and the angles too.", "The r²SCAN+rVV10 gap changes by −38 meV when squeezed and by +36 meV when stretched, so dE/d ln V is 1.83 eV and dE/dP is −41.3 meV per GPa.", "The least direct gap changes by −25 meV when squeezed and by +25 meV when stretched, so its dE/d ln V is 1.25 eV and its dE/dP is −28.1 meV per GPa.", "A small strain leads to a lower energy, so the structure may be unstable, and these results are for it with its symmetry kept.", "The remaining notes are on the crystal's structure and ground state.", "The crystal's relaxation moved far from the starting structure."]}, "run_times": {"this_property": ["r²SCAN+rVV10 relaxation in a fixed cell, 9 runs (9 atoms, 320 k-points): from 8 s (1 step) to 19 s (5 steps) on 16 vCPUs (AMD EPYC), summing to 2.0 min.", "r²SCAN+rVV10 single point with band energies, 3 runs (9 atoms, 84 k-points): from 7 s (bands at 76 k-points) to 8 s (bands at 63 k-points) on 4 vCPUs (AMD EPYC), summing to 22 s.", "Together these used 33 vCPU-minutes."]}}